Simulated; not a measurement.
{"formula": "Ba2CoSbO6", "space_group": "I4/mmm", "property": "refractive index and optical absorption", "method": {"name": "r²SCAN+U by independent particles, moved to HSE06's gap, without excitons, local fields, phonons or spin–orbit coupling", "program": "dft", "known_error": "We have no test on magnets, and in our tests on 54 other crystals with direct gaps over 1.2 eV, it missed the refractive index measured below the gap by 3% on average."}, "notes": ["In a magnet one shift for all transitions is crude, and those within an ion's own shell, which colour many such crystals, are missing. If p, d or f levels of Sb form a band edge, spin–orbit coupling mixes them, which can brighten a weak or forbidden transition, though not one that parity forbids.", "The onsets share the error of HSE06's gap. In our tests on 44 magnetic insulators of 3d metals, HSE06 missed the measured gap, mostly an edge of absorption, by 0.7 eV on average, and was usually too wide.", "The remaining notes are on the crystal's structure and ground state.", "In our tests on oxides, the gap in r²SCAN with a U missed measured ones by 0.5 eV on average, and was about as often too wide as too narrow.", "r²SCAN+U can choose the wrong magnetic order, or give one to a crystal that really has none."], "values": {"refractive_index_at_long_wavelengths": 2.18, "electronic_permittivity": 4.73, "refractive_index_at_589_nm": 2.31, "refractive_index_at_589_nm_by_polarisation": {"across c": 2.18, "along c": 2.54}, "birefringence_at_long_wavelengths": 0.242, "birefringence_at_589_nm": 0.353, "abbe_number": 9.1, "onset_of_direct_absorption_at_1_per_μm_eV": 2.93, "onset_above_band_gap_eV": 0.15, "onset_of_direct_absorption_at_10_per_μm_eV": 3.18, "direct_absorption_at_589_nm_per_μm": 0, "efficiency_of_an_ideal_solar_cell_0.5_μm_thick_by_direct_absorption_percent": 5.2}, "structure": {"cell": {"a": 5.831, "c": 7.86}, "sites": [["Ba", "4d", 0, 0.5, 0.25], ["Co", "2a", 0, 0, 0], ["Sb", "2b", 0, 0, 0.5], ["O", "4e", 0, 0, 0.2395], ["O", "8h", 0.2599, 0.2599, 0]], "relaxed_in": "r²SCAN+U (U = 2.3 eV on Co)", "starting_structure": "a calculated one from the Alexandria database"}, "ground_state": {"method": "r²SCAN+U", "program": "dft", "energy_above_hull_meV_per_atom": 10, "magnetic_order": "antiferromagnetic", "kind_of_order_is_decided_in_this_method": false}, "notes_on_the_results": {"notes": ["Every transition is moved up by 1.28 eV, which makes the least direct gap 2.79 eV, as in HSE06. That is also its band gap, to within 0.02 eV.", "The transition across r²SCAN+U's least direct gap is forbidden or nearly so: its Kane energy 2|p|²/m is under 0.01 eV. The first transition at that point whose mean Kane energy is 1 eV or more lies 1.70 eV higher.", "The polarisations' onsets lie close together: their spread, from where one reaches 1 per μm to where all do, is 0.01 eV.", "Up to 10 eV, the mean ε₂, smoothed, has peaks of 4.0 at 3.4 eV, 4.0 at 3.9 eV and 2.1 at 6.7 eV.", "Sunlight (AM1.5G) offers 3.3 mA/cm² above the band gap of 2.77 eV, of which a film 500 nm thick on a mirror, with no reflection at its front, absorbs 2.3. With only the radiative loss of a perfect absorber with that gap, a film's efficiency would be 5.2%.", "The remaining notes are on the crystal's structure and ground state.", "The crystal lies 10 meV per atom above another structure of this formula, one built by analogy with a form of Ba₂CoIrO₆, in space group C2/m."]}, "run_times": {"this_property": ["HSE06 single point with band energies (20 atoms, 32 k-points, bands at 4 k-points, spin-polarised): 42 s on 16 vCPUs (AMD EPYC).", "r²SCAN+U single point with independent-particle optics, 2 runs (20 atoms, 150 k-points, spin-polarised): 37 s (1 k-point for the optics, 59 empty bands) and 8.7 min (89 empty bands) on 16 vCPUs (AMD EPYC).", "Together these used 2.7 vCPU-hours."]}}